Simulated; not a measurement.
{"formula": "Cu3In2GaSe6", "space_group": "C2", "property": "band gap under pressure", "method": {"name": "r²SCAN, from cells of slightly less and more volume with the shape and atoms relaxed, at 0 K", "program": "dft", "known_error": "In our tests of r²SCAN on nine mostly stiff crystals without moments, the gap's dE/d ln V was on average 1.0 eV from the measured one and its dE/dP 7 meV per GPa, though a soft crystal's error per GPa can be many times that."}, "notes": ["The remaining notes are on the crystal's structure and ground state.", "r²SCAN puts Cu's and Ag's filled d levels too high, so such a compound's gap is typically 0.6 to 1.1 eV too narrow, and can close."], "values": {"gap_slope_with_pressure_meV_per_GPa": 51.3, "gap_slope_with_log_volume_eV": -3.27, "least_direct_gap_slope_with_log_volume_eV": -3.27, "hydrostatic_bulk_modulus_GPa": 63.8}, "structure": {"cell": {"a": 8.107, "b": 11.491, "c": 12.828, "beta": 108.41}, "sites": [["Cu", "2a", 0, 0, 0], ["Cu", "2b", 0, 0.2508, 0.5], ["Cu", "4c", 0.1661, 0.502, 0.3288], ["Cu", "4c", 0.1717, 0.7517, 0.8412], ["In", "2a", 0, 0.501, 0], ["In", "2b", 0, 0.7516, 0.5], ["In", "4c", 0.1656, 1.0014, 0.3295], ["Ga", "4c", 0.1659, 0.2509, 0.8318], ["Se", "4c", 0.0745, 0.6287, 0.6802], ["Se", "4c", 0.0765, 0.8686, 0.1552], ["Se", "4c", 0.089, 0.3692, 0.1752], ["Se", "4c", 0.0968, 0.1321, 0.6652], ["Se", "4c", 0.2306, 0.3798, 0.4897], ["Se", "4c", 0.2326, 0.1303, -0.0034]], "relaxed_in": "r²SCAN", "starting_structure": "a calculated one from the Materials Project"}, "ground_state": {"method": "r²SCAN", "program": "dft", "energy_above_hull_meV_per_atom": 4, "band_gap_eV": 0.2, "magnetic_order": "none"}, "notes_on_the_results": {"notes": ["With 1% less and more volume (steps of 0.01 in ln V), and the shape and atoms relaxed, the pressure changes by +0.65 and −0.62 GPa, which is a bulk modulus of 63.8 GPa. Each 1% of volume changes a by 0.35%, b by 0.31% and c by 0.34%, and the angles too.", "The r²SCAN gap changes by +33 meV when squeezed and by −32 meV when stretched, so dE/d ln V is −3.27 eV and dE/dP is 51.3 meV per GPa.", "The gap stays direct, so the least direct gap has nearly the same slope."]}, "run_times": {"this_property": ["r²SCAN relaxation in a fixed cell, 7 runs (24 atoms, 75 k-points): from 40 s (1 step) to 92 s (4 steps) on 16 vCPUs (AMD EPYC), summing to 8.2 min.", "r²SCAN single point with band energies, 3 runs (24 atoms, 45 k-points, bands at 89 k-points): 55 to 62 s each on 16 vCPUs (AMD EPYC), summing to 3.0 min.", "Together these used 3.0 vCPU-hours."]}}